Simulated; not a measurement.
{"series": "Core levels of the products of the adsorption of the compounds MF4 on α-cristobalite SiO₂(101) with 2.4 OSiMe₃ and 2.4 OH per nm²", "what_changes": "the central atom M", "about": "These values are gathered from the members' own records, and the series may have further members that aren't given here. A pair of members is compared in the methods that have both. The methods disagree on it if two put it in opposite orders, each by more than any stated margin, and it's otherwise too close to tell if one is within that margin. Signs are counted likewise. A percentage is null where the mean size is within the margin. Agreement between methods doesn't show that they're right.", "quantities": [{"quantity": "shift of the named atom's line from the free molecule's, in eV", "methods_and_checks": ["Plane-wave PAW DFT in VASP 6.6.1, as the difference of total energies with and without a core hole, corrected on a surface for the hole's periodic images. Each functional takes the same structure, which r²SCAN+rVV10 in our DFT code relaxed, mostly from a learned potential's proposal. Each element's binding energies are tied to one measured line, so the functionals' agreement on their size shows little, and it's their changes between members that test them. The runs have a frozen core, and on our test molecules r²SCAN's 2p shifts of Al, Si, P and S were on average 6 to 7% larger than all-electron PySCF's, by up to 0.6 eV, and some metals' were off by as large a share or more. A small shift whose initial- and final-state parts nearly cancel can be off by a larger one. A member with unlike atoms of an element gives the sort that its note names. Unless the quantity names an element, that atom can be of another element from one member to the next, as the one that binds comes first. Outside metals each face has its own zero, its vacuum level, so a change of binding energy between faces includes that of their potentials, and spectra wouldn't show it as it stands. Members can differ in their site and coverage, and their own records have the known errors."], "members": [{"member": "SiF4", "note": "2p3/2 of Si in F3Si, bonded to 3 F, and to C of the surface; counted from free SiF4's Si bonded to 4 F; its sort is unchecked against measurements", "r²SCAN": -3.11, "HSE06": -3.14, "PBEsol": -3.06}, {"member": "SF4", "note": "2p3/2 of S in F3S, bonded to 3 F, and to C of the surface; counted from free SF4's S bonded to 4 F; its sort is unchecked against measurements", "r²SCAN": -4.06, "HSE06": -4.14, "PBEsol": -3.95}], "agreement": {"margin": 0.1, "all methods": {"on_each_member's_sign": {"agree": 2, "disagree": 0}, "on_each_pair's_order": {"agree": 1, "disagree": 0}}, "HSE06 against r²SCAN": {"on_each_member's_sign": {"agree": 2, "disagree": 0}, "on_each_pair's_order": {"agree": 1, "disagree": 0}, "mean_difference": -0.055, "mean_absolute_difference_as_percent_of_the_mean_size": 1.5, "mean_absolute_difference_in_changes_between_members_as_percent_of_their_mean_size": 5.3}, "PBEsol against r²SCAN": {"on_each_member's_sign": {"agree": 2, "disagree": 0}, "on_each_pair's_order": {"agree": 1, "disagree": 0}, "mean_difference": 0.08, "mean_absolute_difference_as_percent_of_the_mean_size": 2.2, "mean_absolute_difference_in_changes_between_members_as_percent_of_their_mean_size": 6.3}}}, {"quantity": "F 1s binding energy from the clean face's vacuum level, in eV", "methods_and_checks": ["Plane-wave PAW DFT in VASP 6.6.1, as the difference of total energies with and without a core hole, corrected on a surface for the hole's periodic images. Each functional takes the same structure, which r²SCAN+rVV10 in our DFT code relaxed, mostly from a learned potential's proposal. Each element's binding energies are tied to one measured line, so the functionals' agreement on their size shows little, and it's their changes between members that test them. The runs have a frozen core, and on our test molecules r²SCAN's 2p shifts of Al, Si, P and S were on average 6 to 7% larger than all-electron PySCF's, by up to 0.6 eV, and some metals' were off by as large a share or more. A small shift whose initial- and final-state parts nearly cancel can be off by a larger one. A member with unlike atoms of an element gives the sort that its note names. Unless the quantity names an element, that atom can be of another element from one member to the next, as the one that binds comes first. Outside metals each face has its own zero, its vacuum level, so a change of binding energy between faces includes that of their potentials, and spectra wouldn't show it as it stands. Members can differ in their site and coverage, and their own records have the known errors."], "members": [{"member": "SiF4", "note": "1s of F, bonded to Si of the surface; its sort is unchecked against measurements", "r²SCAN": 691.66, "HSE06": 691.56, "PBEsol": 691.56}, {"member": "SF4", "note": "1s of F, bonded to Si of the surface; its sort is unchecked against measurements", "r²SCAN": 691.1, "HSE06": 691.01, "PBEsol": 691.01}], "agreement": {"margin": 0.1, "all methods": {"on_each_member's_sign": {"agree": 2, "disagree": 0}, "on_each_pair's_order": {"agree": 1, "disagree": 0}}, "HSE06 against r²SCAN": {"on_each_member's_sign": {"agree": 2, "disagree": 0}, "on_each_pair's_order": {"agree": 1, "disagree": 0}, "mean_difference": -0.095, "mean_absolute_difference_as_percent_of_the_mean_size": 0.0, "mean_absolute_difference_in_changes_between_members_as_percent_of_their_mean_size": 1.8}, "PBEsol against r²SCAN": {"on_each_member's_sign": {"agree": 2, "disagree": 0}, "on_each_pair's_order": {"agree": 1, "disagree": 0}, "mean_difference": -0.095, "mean_absolute_difference_as_percent_of_the_mean_size": 0.0, "mean_absolute_difference_in_changes_between_members_as_percent_of_their_mean_size": 1.8}}}, {"quantity": "shift from the substrate's own line, of a surface atom that the species has changed, in eV", "methods_and_checks": ["Plane-wave PAW DFT in VASP 6.6.1, as the difference of total energies with and without a core hole, corrected on a surface for the hole's periodic images. Each functional takes the same structure, which r²SCAN+rVV10 in our DFT code relaxed, mostly from a learned potential's proposal. Each element's binding energies are tied to one measured line, so the functionals' agreement on their size shows little, and it's their changes between members that test them. The runs have a frozen core, and on our test molecules r²SCAN's 2p shifts of Al, Si, P and S were on average 6 to 7% larger than all-electron PySCF's, by up to 0.6 eV, and some metals' were off by as large a share or more. A small shift whose initial- and final-state parts nearly cancel can be off by a larger one. A member with unlike atoms of an element gives the sort that its note names. Unless the quantity names an element, that atom can be of another element from one member to the next, as the one that binds comes first. Outside metals each face has its own zero, its vacuum level, so a change of binding energy between faces includes that of their potentials, and spectra wouldn't show it as it stands. Members can differ in their site and coverage, and their own records have the known errors."], "members": [{"member": "SiF4", "note": "2p3/2 of surface Si bonded to O and 2 C, and to F of the species; its sort is unchecked against measurements", "r²SCAN": -0.51, "HSE06": -0.51, "PBEsol": -0.4}, {"member": "SF4", "note": "2p3/2 of surface Si bonded to O and 2 C, and to F of the species; its sort is unchecked against measurements", "r²SCAN": -1.03, "HSE06": -1.03, "PBEsol": -0.92}], "agreement": {"margin": 0.1, "all methods": {"on_each_member's_sign": {"agree": 2, "disagree": 0}, "on_each_pair's_order": {"agree": 1, "disagree": 0}}, "HSE06 against r²SCAN": {"on_each_member's_sign": {"agree": 2, "disagree": 0}, "on_each_pair's_order": {"agree": 1, "disagree": 0}, "mean_difference": 0.0, "mean_absolute_difference_as_percent_of_the_mean_size": 0.0, "mean_absolute_difference_in_changes_between_members_as_percent_of_their_mean_size": 0.0}, "PBEsol against r²SCAN": {"on_each_member's_sign": {"agree": 2, "disagree": 0}, "on_each_pair's_order": {"agree": 1, "disagree": 0}, "mean_difference": 0.11, "mean_absolute_difference_as_percent_of_the_mean_size": 14.3, "mean_absolute_difference_in_changes_between_members_as_percent_of_their_mean_size": 0.0}}}]}